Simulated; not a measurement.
{"formula": "Ca2Zn3Ga5", "space_group": "Ibam", "property": "electric field gradients and quadrupole couplings", "method": {"name": "r²SCAN", "program": "dft", "known_error": "In our tests on 74 crystals, 83 quadrupole couplings of various elements lay typically 10% from the measured ones, and within 25% four times in five, though small ones can be far off."}, "notes": ["The gradients are for atoms at rest. Vzz is the tensor's principal value of largest size. A coupling is the size of eQVzz/h, for the isotope's tabulated quadrupole moment Q (Stone, IAEA, INDC(NDS)-0833, 2021). A site's number counts its element's sites in the structure's order."], "caution": "Some of these results are doubtful; see the notes after them.", "structure": {"cell": {"a": 11.016, "b": 11.704, "c": 5.851}, "sites": [["Ca", "8j", 0.2501, 0.1255, 0], ["Zn", "4a", 0, 0, 0.25], ["Zn", "8j", 0.1377, 0.3754, 0], ["Ga", "4b", 0.5, 0, 0.25], ["Ga", "8g", 0, 0.2486, 0.25], ["Ga", "8j", 0.1403, 0.8768, 0]], "relaxed_in": "r²SCAN", "starting_structure": "a calculated one from the Alexandria database"}, "values": {"sites": {"Ca": {"Vzz_1e21_V_per_m2": 1.21, "asymmetry": 0.03, "isotope": "43Ca", "quadrupole_coupling_size_MHz": 1.2, "highest_NQR_line_MHz": 0.256}, "Zn1": {"Vzz_1e21_V_per_m2": -2.49, "asymmetry": 0.38, "isotope": "67Zn", "quadrupole_coupling_size_MHz": 7.35, "highest_NQR_line_MHz": 2.15}, "Zn2": {"Vzz_1e21_V_per_m2": -3.04, "asymmetry": 0.14, "isotope": "67Zn", "quadrupole_coupling_size_MHz": 8.96, "highest_NQR_line_MHz": 2.68}, "Ga1": {"Vzz_1e21_V_per_m2": -6.17, "asymmetry": 0.06, "Vzz_axis": "along a", "isotope": "69Ga", "quadrupole_coupling_size_MHz": 25.5, "highest_NQR_line_MHz": 12.8}, "Ga2": {"Vzz_1e21_V_per_m2": -5.15, "asymmetry": 0.16, "Vzz_axis": "along a", "isotope": "69Ga", "quadrupole_coupling_size_MHz": 21.3, "highest_NQR_line_MHz": 10.7}, "Ga3": {"Vzz_1e21_V_per_m2": -3.98, "asymmetry": 0.16, "Vzz_axis": "towards a neighbouring Zn", "isotope": "69Ga", "quadrupole_coupling_size_MHz": 16.5, "highest_NQR_line_MHz": 8.27}}}, "ground_state": {"method": "r²SCAN", "program": "dft", "energy_above_hull_meV_per_atom": 8, "magnetic_order": "none"}, "notes_on_the_results": {"notes": ["By Löwdin's projections, Ga1's p orbital along the axis of Vzz holds 1.10 electrons, and the two across it 0.80 each on average; Ga2's p orbital along the axis of Vzz holds 0.93 electrons, and the two across it 0.75 each on average; Ga3's p orbital along the axis of Vzz holds 1.05 electrons, and the two across it 0.91 each on average. These counts move charge from anions to cations, so they compare only between sites with like neighbours, and to about 0.03 electron. In our tests such counts followed large changes of a gradient, but not always those of about 10%.", "At Ca, Zn1 and Zn2, a coarser mesh of k-points may change the gradient by up to a quarter, or by 0.04 × 10²¹ V/m² where it is small."]}, "run_times": {"this_property": ["r²SCAN single point with electric field gradients, 2 runs (20 atoms): 20 s (288 k-points) and 30 s (540 k-points) on 16 vCPUs (AMD EPYC).", "r²SCAN single point (20 atoms, 288 k-points): 28 s on 16 vCPUs (AMD EPYC).", "Together these used 21 vCPU-minutes."]}}